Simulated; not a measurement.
{"material": "amorphous SiO₂/largely crystalline HfO₂ with an oxide layer of 75% Be and 25% Ti", "family": "dipole layers between amorphous silica and largely crystalline hafnia", "design": {"dopant": "Ti", "codopant": "Be", "share": 75}, "added_cations_1e14_per_cm2": {"Be": 5.44, "Ti": 1.81}, "method": "Learned potentials made this structure. NEP89 quenched the two films, and PET-MAD relaxed them, and then, with every mass set to 25 u, melted the middle of the stack at 5000 K, held it at 3200 K for 4.5 ps, cooled it to 1400 K in 9 ps and then to 100 K, and relaxed it. r²SCAN at 500 eV (PAW, Γ point, dipole correction) then relaxed it for up to 12 steps, towards 0.12 eV/Å. Atoms tagged 0 stayed where the potentials put them, and those tagged 2 moved as one body. The undoped stacks' and crystalline oxides' values were calculated beforehand in the DFT code, with the same PAW files. A threshold shift is the vacuum step of a blank, which is the same stack with a layer of HfO₂, less this stack's.", "check_against_measurements": "This method missed its check: for six elements, differences between mean shifts were 0.32 V off, where 0.25 was allowed and predicting no change gives 0.44. That supports a large change's direction, and not its size. The other quantities are unchecked. No measured shift was compared for Be. Measured with Ti alone, in other stacks: about +0.25 V for 1 nm of its oxide (Maeng et al., Applied Physics Letters 96, 082905, 2010).", "limits": "There is no silicon channel, gate metal or fixed charge, and the layer was put at the interface by hand. The potentials have no explicit long-range electrostatics. PET-MAD's energies favour large dipoles more than r²SCAN's do, so it probably exaggerates differences between layers. The slab's free faces can set its gap. The melt's height is fixed by an assumed volume for each oxide, which the added thickness mostly repeats.", "note": "This is one small glass. Its step scatters from glass to glass by 0.6 to 1.2 V, depending on the layer, so only the mean of many is a prediction. A state's shares are as the DFT code divides it among the atoms, and another division would give other shares.", "zero_of_the_shifts": "The blank only adds HfO₂ to HfO₂, which should shift nothing, yet its vacuum step lies 0.26 ± 0.05 V from that of the stack with no layer, for an unknown cause. So the zero of these shifts is unsure by about that much, and those from the blank were mostly more negative than the measured ones.", "threshold_shift_of_all_cells_V": {"mean": 0.125, "standard_error": 0.074, "cells": 128, "mean_from_the_stack_with_no_layer": 0.389}, "r2SCAN": {"vacuum_step_hafnia_less_silica_eV": -2.987, "slab_gap_eV": 1.89, "highest_filled_state_shares": {"Si": 0.04, "O": 0.94, "Hf": 0.0, "Be": 0.02, "Ti": 0.0}, "lowest_empty_state_shares": {"Si": 0.0, "O": 0.2, "Hf": 0.04, "Be": 0.0, "Ti": 0.75}, "threshold_shift_V": 1.461, "largest_force_left_eV_per_angstrom": 0.073, "dopants": {"Be": {"effective_coordination_number": 2.86, "oxygen_bond_angstrom": 1.547, "share_of_its_oxygens_on_Si": 0.69, "share_of_its_oxygens_on_Hf": 0.31}, "Ti": {"effective_coordination_number": 4.86, "oxygen_bond_angstrom": 1.935, "share_of_its_oxygens_on_Si": 0.25, "share_of_its_oxygens_on_Hf": 0.92}}, "Si_O_Si_bridges": 39, "oxygens_on_one_Si": 18, "O_O_bonds": 0}, "structure_from_the_learned_potentials": {"cell_angstrom": [10.5, 10.5, 28.0], "elements": "Si Si O O Si O Si O Si Si O O O O O O Si O O Si O O Si O O O O O Si O O O O Si O O Si Si O O Si O Si Si O O Si Si O O O O O O Si O O O O O O O Si O O Si O Si Si O O Si O O O Hf Hf O Hf Hf O Hf Hf O O O O O O Hf O O O O O O O O O Hf Hf O O O Hf Hf O O O Hf O O O O Hf O Hf O O Hf Hf O Hf Hf Hf Hf O O O O O Hf O Hf O O O O O Hf O O O Hf O O O O O Be O O O Ti Be Be Be Be O O Ti Be", "tags": "101011110001111000100001101100000001100111100011101010011100011000010001112212221112122122111221222121121112122221211122121121211122221121211122111111111111111111", "positions_angstrom": [[10.096, 5.067, 11.148], [3.743, 7.962, 6.24], [0.396, 10.153, 13.154], [6.683, 7.696, 8.135], [7.22, 9.771, 13.827], [1.346, 7.914, 9.535], [5.939, 8.441, 11.171], [2.7, 5.617, 9.269], [7.82, 4.75, 7.293], [2.595, 2.684, 7.57], [5.491, 1.182, 6.407], [7.125, 0.875, 13.434], [2.368, 7.599, 12.91], [5.127, 2.09, 14.604], [6.394, 9.593, 10.095], [7.615, 5.301, 8.812], [2.109, 6.927, 8.55], [10.08, 1.79, 8.406], [6.392, 6.969, 10.543], [6.416, 6.373, 9.02], [4.412, 10.348, 8.369], [3.906, 3.559, 7.889], [4.159, 0.345, 6.832], [9.351, 4.628, 14.559], [6.679, 8.837, 12.611], [9.396, 4.462, 7.13], [5.653, 2.58, 12.029], [4.519, 0.666, 10.778], [6.806, 7.455, 6.524], [1.114, 6.364, 7.418], [6.284, 1.548, 8.903], [2.072, 2.208, 9.006], [2.573, 7.153, 5.388], [4.028, 4.717, 9.01], [5.128, 5.672, 8.357], [0.128, 3.806, 10.183], [10.213, 7.936, 9.659], [6.64, 1.864, 7.338], [7.368, 5.939, 6.268], [2.929, 2.255, 11.86], [0.612, 10.263, 11.509], [0.845, 5.465, 12.177], [9.77, 3.772, 15.787], [9.496, 8.738, 6.596], [3.752, 9.564, 5.94], [1.523, 3.654, 6.896], [6.332, 2.285, 13.434], [0.529, 2.312, 9.644], [4.366, 4.119, 10.461], [0.493, 5.216, 5.2], [4.05, 4.226, 13.176], [6.892, 3.44, 7.061], [8.808, 4.624, 11.979], [9.544, 8.254, 8.157], [1.056, 6.641, 5.826], [9.82, 6.466, 10.249], [10.119, 9.18, 10.753], [0.355, 1.222, 10.854], [3.296, 7.754, 7.805], [2.926, 1.389, 6.679], [8.011, 1.134, 6.94], [3.214, 9.171, 18.849], [4.168, 3.266, 11.834], [10.473, 7.84, 5.643], [5.292, 7.533, 5.908], [9.605, 1.288, 6.912], [10.063, 10.273, 6.53], [5.431, 0.301, 9.566], [0.107, 3.94, 6.192], [7.954, 8.522, 6.053], [10.096, 2.412, 5.804], [1.038, 6.629, 13.279], [4.416, 6.282, 14.994], [8.566, 8.965, 18.199], [1.819, 4.032, 20.983], [8.538, 0.531, 22.364], [4.7, 4.337, 14.982], [4.537, 7.537, 20.789], [3.292, 0.533, 22.374], [5.952, 2.283, 21.264], [0.22, 2.498, 15.544], [4.454, 0.335, 15.284], [1.901, 1.996, 16.447], [9.789, 4.035, 20.778], [8.114, 0.753, 17.316], [9.788, 0.534, 20.782], [4.588, 2.287, 22.74], [5.628, 0.744, 17.129], [4.537, 0.537, 20.786], [0.705, 5.783, 21.264], [2.99, 3.936, 16.167], [5.7, 3.737, 17.011], [8.195, 2.498, 19.102], [9.786, 7.534, 20.779], [1.818, 7.535, 20.984], [6.977, 3.677, 13.989], [9.836, 2.286, 22.738], [7.396, 9.284, 22.788], [7.395, 5.779, 22.793], [6.895, 9.493, 17.268], [5.952, 9.283, 21.266], [3.156, 2.325, 18.334], [5.75, 9.445, 19.026], [2.145, 2.284, 22.8], [9.771, 7.428, 18.715], [9.722, 0.603, 18.622], [6.169, 7.503, 17.438], [2.146, 9.284, 22.799], [2.458, 1.06, 14.758], [3.29, 7.534, 22.376], [7.067, 0.533, 20.972], [4.538, 4.041, 20.789], [1.817, 0.534, 20.986], [0.418, 9.303, 19.123], [0.705, 2.283, 21.268], [5.65, 2.265, 19.147], [4.408, 7.475, 18.552], [0.374, 5.69, 19.218], [9.837, 9.28, 22.739], [8.541, 7.53, 22.365], [9.593, 4.093, 18.696], [7.394, 2.281, 22.787], [4.279, 0.547, 18.687], [1.739, 9.178, 17.337], [0.704, 9.283, 21.267], [1.892, 5.802, 16.76], [7.068, 4.033, 20.974], [10.249, 7.515, 13.429], [0.26, 2.365, 19.024], [4.068, 9.218, 14.208], [7.064, 7.531, 20.98], [3.29, 4.033, 22.375], [9.836, 5.781, 22.735], [8.54, 4.031, 22.363], [5.719, 5.751, 19.134], [3.218, 0.221, 16.91], [4.587, 5.784, 22.75], [8.361, 5.942, 18.425], [2.144, 5.784, 22.795], [4.406, 3.931, 18.544], [1.672, 9.093, 15.271], [3.267, 5.669, 18.342], [4.589, 9.286, 22.745], [5.95, 5.781, 21.272], [0.67, 0.47, 17.215], [1.672, 6.21, 14.796], [6.306, 9.696, 15.252], [0.237, 4.583, 16.927], [4.372, 8.33, 11.379], [3.007, 8.63, 11.811], [0.638, 7.408, 17.253], [8.651, 9.388, 14.371], [3.185, 7.657, 16.776], [3.222, 7.724, 14.688], [3.163, 0.871, 11.283], [9.916, 8.939, 13.708], [8.358, 4.393, 13.406], [1.509, 10.327, 14.314], [8.549, 3.454, 16.876], [2.24, 10.002, 11.425], [7.094, 2.324, 17.69], [6.871, 6.309, 18.222]]}, "structure_after_r2SCAN": {"cell_angstrom": [10.5, 10.5, 28.0], "elements": "Si Si O O Si O Si O Si Si O O O O O O Si O O Si O O Si O O O O O Si O O O O Si O O Si Si O O Si O Si Si O O Si Si O O O O O O Si O O O O O O O Si O O Si O Si Si O O Si O O O Hf Hf O Hf Hf O Hf Hf O O O O O O Hf O O O O O O O O O Hf Hf O O O Hf Hf O O O Hf O O O O Hf O Hf O O Hf Hf O Hf Hf Hf Hf O O O O O Hf O Hf O O O O O Hf O O O Hf O O O O O Be O O O Ti Be Be Be Be O O Ti Be", "tags": "101011110001111000100001101100000001100111100011101010011100011000010001112212221112122122111221222121121112122221211122121121211122221121211122111111111111111111", "positions_angstrom": [[10.002, 5.064, 10.999], [3.743, 7.962, 6.24], [0.264, 10.2, 12.997], [6.683, 7.696, 8.135], [7.185, 9.832, 13.658], [1.344, 7.893, 9.567], [5.894, 8.437, 11.066], [2.699, 5.617, 9.275], [7.82, 4.75, 7.293], [2.595, 2.684, 7.57], [5.491, 1.182, 6.407], [7.178, 0.954, 13.292], [2.266, 7.585, 12.658], [5.096, 2.119, 14.422], [6.419, 9.572, 10.011], [7.615, 5.301, 8.812], [2.109, 6.927, 8.55], [10.08, 1.79, 8.406], [6.389, 6.952, 10.542], [6.416, 6.373, 9.02], [4.412, 10.348, 8.369], [3.906, 3.559, 7.889], [4.159, 0.345, 6.832], [9.212, 4.771, 14.307], [6.621, 8.874, 12.496], [9.396, 4.462, 7.13], [5.603, 2.557, 11.889], [4.54, 0.568, 10.799], [6.806, 7.455, 6.524], [1.114, 6.364, 7.418], [6.284, 1.548, 8.903], [2.072, 2.208, 9.006], [2.573, 7.153, 5.388], [4.028, 4.717, 9.01], [5.128, 5.672, 8.357], [0.1, 3.846, 10.055], [10.199, 7.943, 9.618], [6.64, 1.864, 7.338], [7.368, 5.939, 6.268], [2.88, 2.217, 11.708], [0.54, 10.307, 11.376], [0.73, 5.417, 12.064], [9.634, 3.819, 15.459], [9.496, 8.738, 6.596], [3.752, 9.564, 5.94], [1.523, 3.654, 6.896], [6.309, 2.321, 13.278], [0.524, 2.348, 9.598], [4.387, 4.138, 10.437], [0.493, 5.216, 5.2], [3.935, 4.195, 13.038], [6.892, 3.44, 7.061], [8.675, 4.609, 11.755], [9.544, 8.254, 8.157], [1.056, 6.641, 5.826], [9.761, 6.49, 10.179], [10.06, 9.22, 10.65], [0.309, 1.294, 10.822], [3.296, 7.754, 7.805], [2.926, 1.389, 6.679], [8.011, 1.134, 6.94], [2.98, 9.229, 18.53], [4.111, 3.224, 11.724], [10.473, 7.84, 5.643], [5.292, 7.533, 5.908], [9.605, 1.288, 6.912], [10.063, 10.273, 6.53], [5.444, 0.29, 9.545], [0.107, 3.94, 6.192], [7.954, 8.522, 6.053], [10.096, 2.412, 5.804], [0.933, 6.644, 13.072], [4.379, 6.36, 14.722], [8.362, 9.044, 17.909], [1.529, 4.097, 20.622], [8.249, 0.596, 22.004], [4.703, 4.434, 14.755], [4.247, 7.601, 20.428], [3.002, 0.598, 22.013], [5.663, 2.347, 20.903], [0.104, 2.573, 15.155], [4.308, 0.385, 14.977], [1.748, 2.067, 16.105], [9.5, 4.1, 20.418], [7.911, 0.813, 17.045], [9.498, 0.598, 20.422], [4.298, 2.351, 22.38], [5.428, 0.785, 16.835], [4.248, 0.601, 20.426], [0.416, 5.848, 20.904], [2.963, 4.033, 16.037], [5.59, 3.837, 16.718], [7.879, 2.674, 18.788], [9.497, 7.599, 20.419], [1.528, 7.6, 20.624], [6.865, 3.773, 13.802], [9.546, 2.35, 22.378], [7.106, 9.349, 22.428], [7.105, 5.844, 22.433], [6.696, 9.547, 16.979], [5.663, 9.348, 20.906], [2.893, 2.345, 18.02], [5.505, 9.481, 18.706], [1.855, 2.348, 22.439], [9.538, 7.474, 18.345], [9.544, 0.61, 18.252], [5.98, 7.566, 17.112], [1.856, 9.348, 22.438], [2.349, 1.124, 14.439], [3.0, 7.598, 22.015], [6.778, 0.598, 20.612], [4.248, 4.105, 20.428], [1.528, 0.598, 20.625], [0.197, 9.357, 18.767], [0.415, 2.347, 20.907], [5.368, 2.336, 18.798], [4.207, 7.545, 18.226], [0.138, 5.752, 18.854], [9.547, 9.344, 22.378], [8.252, 7.594, 22.005], [9.352, 4.144, 18.334], [7.104, 2.345, 22.427], [4.045, 0.608, 18.348], [1.557, 9.229, 17.001], [0.414, 9.347, 20.907], [1.696, 5.865, 16.536], [6.778, 4.098, 20.613], [10.16, 7.55, 13.227], [-0.01, 2.407, 18.696], [3.941, 9.249, 13.932], [6.774, 7.596, 20.62], [3.0, 4.098, 22.014], [9.547, 5.845, 22.375], [8.251, 4.095, 22.003], [5.492, 5.803, 18.776], [3.041, 0.257, 16.574], [4.298, 5.848, 22.39], [8.137, 5.99, 18.044], [1.855, 5.848, 22.434], [4.132, 3.985, 18.143], [1.552, 9.129, 14.97], [3.029, 5.759, 18.125], [4.3, 9.35, 22.384], [5.661, 5.845, 20.911], [0.507, 0.542, 16.866], [1.595, 6.229, 14.567], [6.173, 9.774, 14.995], [0.089, 4.588, 16.625], [4.319, 8.311, 11.212], [2.923, 8.611, 11.561], [0.437, 7.472, 16.917], [8.578, 9.395, 14.269], [3.016, 7.681, 16.479], [3.14, 7.738, 14.405], [3.141, 0.83, 11.155], [9.84, 8.968, 13.556], [8.225, 4.48, 13.173], [1.417, 10.37, 14.05], [8.415, 3.436, 16.519], [2.166, 10.016, 11.292], [6.87, 2.394, 17.369], [6.641, 6.34, 17.857]]}, "run_times": ["melt and quench of 2 cells with the learned potential PET-MAD, 64 runs (162 atoms): 3,351 to 7,059 s each on 4 vCPUs (AMD EPYC).", "r²SCAN relaxation, 128 runs (162 atoms): 124 to 1,234 s each on 16 vCPUs (AMD EPYC, Intel Xeon).", "HSE06 single point, 4 runs (162 atoms): 381 to 1,154 s each on 16 vCPUs (AMD EPYC, Intel Xeon)."]}